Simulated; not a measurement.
{"formula": "ScPuBr4", "space_group": "P-1", "property": "relaxed structure and formation energy", "method": {"name": "r²SCAN+rVV10", "program": "dft", "known_error": "On compounds of Pa to Cm in our tests, with or without rVV10, it missed over 50 measured formation enthalpies by 0.07 to 0.08 eV per atom and 147 volumes by 2.2% on average."}, "notes": ["The values with spin–orbit coupling rest on a further run, with no atom moved and the spins started along c. All the others leave it out. With Pa to Cm we haven't tested the coupling's effect on the formation energy against measurement, and it can differ much between functionals and between programs.", "The hull is built from a list of measured and predicted phases of these elements, in the same method. Most of those were relaxed by a learned potential and then loosely by DFT, which in a few left the potential's cell as it was.", "In our tests the cohesive energies of 22 transition metals missed by 0.4 eV per atom on average, and a compound carries its elements' errors in proportion.", "In our tests the cohesive energies of Th to Cm missed by up to 1 eV per atom.", "The density takes Pu's mass number as 244.", "A label such as Pu1 counts that element's sites, in the structure's order.", "Our list of phases has no other structure of this formula, so none was compared.", "A partly filled 5f shell has several states in r²SCAN, and a calculation can end in one that is up to 0.1 eV per atom above the lowest, with another gap and another ranking of the magnetic orders. An order of the 5f electrons can distort a crystal far more here than it really does: in our tests it strained a cubic one by 3.5%.", "The moments on plutonium are the spins alone, without the orbital moment, which opposes the spin and is usually as large or larger. The real moments on plutonium, and their order, may be quite different, or they may vanish. With five 5f electrons plutonium's real moment is about 1 μB at most, and with six it is zero, so a larger spin here doesn't mean a larger real moment.", "Plutonium has no stable isotope, so this crystal is radioactive.", "Its gap is called direct or indirect in the zone of the magnetic cell, which is twice as large as the crystal's primitive cell and folds its bands. r²SCAN puts the filled 5f levels of plutonium too high and the empty ones too low, so the real gap may be much wider than r²SCAN's, as it was by 1.5 to 2 eV in our tests of three dioxides.", "Its two gaps alone don't show whether spin–orbit coupling has inverted the bands.", "r²SCAN+rVV10 can choose the wrong magnetic order, or give one to a crystal that really has none."], "caution": "Some of these results are doubtful; see the notes after them.", "structure": {"cell": {"a": 6.791, "b": 7.611, "c": 8.017, "alpha": 75.09, "beta": 88.18, "gamma": 64.02}, "sites": [["Sc", "2i", 0.4471, 0.9961, 0.2603], ["Pu", "1a", 0, 0, 0], ["Pu", "1b", 0, 0, 0.5], ["Br", "2i", 0.0201, 0.2851, 0.1779], ["Br", "2i", 0.0882, 0.2477, 0.688], ["Br", "2i", 0.4803, 0.7564, 0.0471], ["Br", "2i", 0.484, 0.7434, 0.5808]], "relaxed_in": "r²SCAN+rVV10", "before_relaxation": {"source": "a calculated one from the Alexandria database", "space_group": "C2/m", "cell": {"a": 15.644, "b": 3.939, "c": 6.945, "beta": 113.5}, "sites": [["Sc", "2a", 0, 0, 0], ["Pu", "2d", 0, 0.5, 0.5], ["Br", "4i", 0.1224, 0, 0.8024], ["Br", "4i", 0.3843, 0, 0.7475]]}}, "values": {"formation_energy_eV_per_atom": -1.752, "energy_above_hull_meV_per_atom": 52, "cohesive_energy_eV_per_atom": 4.06, "band_gap_eV": 0.12, "gap_is_direct": false, "least_direct_gap_eV": 0.23, "density_g_per_cm3": 5.64, "volume_Å3_per_atom": 29.87, "magnetic_order": "antiferromagnetic", "kind_of_order_is_decided_in_this_method": false, "net_moment_μB_per_formula_unit": 0.0, "formation_energy_with_spin_orbit_eV_per_atom": -1.713, "band_gap_with_spin_orbit_eV": 0.07, "dimensions_of_bonding": 2, "is_polar": false, "nearest_neighbours_Å": {"Sc–Br": 2.73, "Pu–Br": 2.94}, "neighbours": {"Sc": "6 Br at 2.73 to 2.87 Å and 1 Pu at 3.53 Å [ScBr₆ octahedron, angles 80 to 109°]", "Pu1": "6 Br at 2.94 Å [PuBr₆ octahedron, angles 84 to 96°]", "Pu2": "6 Br (2 at 2.95, 2 at 2.96 and 2 at 2.98 Å) and 2 Sc at 3.53 Å [PuBr₆ octahedron, angles 82 to 98°]", "Br1 and Br2": "1 Sc at 2.73 to 2.85 Å and 2 Pu at 2.94 to 2.96 Å", "Br3 and Br4": "2 Sc at 2.73 to 2.87 Å and 1 Pu at 2.94 to 2.98 Å"}, "shortest_distances_of_other_pairs_Å": {"Sc–Sc": 3.95}, "lowest_mixture_of_other_formulas": [{"formula": "Pu2Br5", "space_group": "P2_1/m", "share_of_atoms": 0.583, "formation_energy_eV_per_atom": -1.935, "structure_is_by_analogy": true}, {"formula": "Sc2Br3", "space_group": "C2/m", "share_of_atoms": 0.417, "formation_energy_eV_per_atom": -1.622, "structure_is_from": "Alexandria"}], "energy_above_that_mixture_meV_per_atom": 52}, "notes_on_the_results": {"notes": ["DFT reaches this structure both by itself and after a learned potential has taken the relaxation's first steps. No distortion of lower symmetry was looked for, except any that an order of spins or orbitals brings, so the crystal may be unstable against one.", "The lowest orders lie so close that the rougher and the final runs rank them differently, so the kind of order isn't decided.", "The crystal's relaxation began in space group C2/m with 6 atoms in the primitive cell, and didn't keep that symmetry.", "Through its 6 Br, Sc shares edges with 2 Sc and 4 Pu. Through its 6 Br, each Pu shares edges with 4 Sc and 2 Pu.", "The strongest bonds, judged by their lengths, form layers, and the shortest contact between those is Br–Br at 3.66 Å.", "The formation energy is relative to hcp Sc (ferromagnetic in r²SCAN+rVV10, unlike the real metal; the moments lower that metal by about 40 meV per Sc atom), distorted δ-Pu (not its usual form, antiferromagnetic in r²SCAN+rVV10, unlike the real metal) and solid Br₂.", "Against the structure on which the magnetic orders were first compared, the lowest one's relaxation strains the crystal by up to 3.9% and shifts atoms by up to 0.38 Å."]}, "run_times": {"relaxation_and_ground_state": ["The learned potential PET-OMat, first guess at the structure, which DFT may not use (6 atoms): 10 s on 4 vCPUs (Intel Xeon).", "r²SCAN+rVV10 single point, 7 runs (6 atoms, spin-polarised): from 43 s (48 k-points) to 82 s (135 k-points, light settings) on 4 vCPUs (Intel Xeon), summing to 7.0 min.", "r²SCAN+rVV10 single point, 20 runs (spin-polarised, light settings): from 11 s (6 atoms, 196 k-points) to 9.2 min (24 atoms, 72 k-points) on 16 vCPUs, summing to 22 min.", "r²SCAN+rVV10 relaxation, 7 runs (spin-polarised): from 27 s (6 atoms, 80 k-points, 2 steps) to 4.5 min (6 atoms, 200 k-points, 16 steps) on 16 vCPUs (Intel Xeon), summing to 16 min.", "r²SCAN+rVV10 relaxation, 4 runs (spin-polarised): from 3.5 min (12 atoms, 252 k-points, 2 steps) to 1.8 h (24 atoms, 60 k-points, 18 steps) on 32 vCPUs (Intel Xeon), summing to 4.7 h.", "r²SCAN+rVV10 relaxation, with its SCF unconverged, 3 runs (24 atoms, spin-polarised): from 12 min to 33 min (both of those: 160 k-points) on 16 vCPUs, summing to 58 min.", "r²SCAN+rVV10 single point with band energies, with its SCF unconverged, 4 runs (24 atoms, 160 k-points, spin-polarised): from 19 min to 44 min (both of those: bands at 30 k-points) on 16 vCPUs (Intel Xeon), summing to 2.2 h.", "r²SCAN+rVV10 single point with band energies, 2 runs (24 atoms, 160 k-points, spin-polarised): 35 min (bands at 114 k-points) and 35 min (bands at 30 k-points) on 32 vCPUs (Intel Xeon).", "r²SCAN+rVV10 single point with band energies (24 atoms, 18 k-points, bands at 10 k-points, spin-polarised): 16 min on 16 vCPUs (Intel Xeon).", "r²SCAN+rVV10+SOC single point with band energies, 2 runs (24 atoms, 18 k-points): 28 min (bands at 10 k-points) and 1.8 h (with a search for the band edges over many further k-points) on 16 vCPUs (Intel Xeon).", "Together these used 288 vCPU-hours."]}}